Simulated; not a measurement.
{"formula": "K2Se2O7", "space_group": "C2/c", "property": "orbital make-up of the electronic states", "method": {"name": "r²SCAN, with Löwdin's projections of the states", "program": "our DFT code", "known_error": "In our tests on 61 crystals, our DFT code and VASP agreed within 0.05 eV on a centre and 1 point on a share nine times in ten, but another choice of orbitals often changes a share by 10 to 60% of itself, and typically moves a centre by 0.1 eV, or by 0.3 for an early metal's d and 0.7 for a metal's p."}, "notes": ["Our DFT code projects the states on free atoms' orbitals, made orthogonal by Löwdin's method, and our own script averages over energy, so counts and shares are approximate.", "A shell's centre is the mean energy of the middle 80% of its filled states, over all its element's atoms, and its marks are the means around their 10% and 90% points. Its count includes its share of the bonds, so a formally empty shell has one too.", "What a shell has below the lowest energy that is counted, as in the 2s bands of N, O and F, is left out, so its count can be short.", "Energies are from the valence-band top, and states are counted down to −12 eV, or −17 for K 3p. A shell may have gaps between its marks, so its centre is a mean and needn't be a level. Weight in a distant band can pull a mark far out, and the centre too.", "The shares of the highest filled and the lowest empty state are means over any states that are degenerate with them. Those within 0.3 eV can differ, since a flatter band nearby can outweigh that state.", "These states are calculated without spin–orbit coupling, which would split Se 4p.", "The remaining notes are on the crystal's structure and ground state.", "The gap in r²SCAN is typically 20 to 30% too narrow, by our tests."], "caution": "Some of these results are doubtful; see the notes after them.", "values": {"filled_shells": {"K 3p": {"electrons_per_atom": 6.0, "centre_eV": -10.33, "lower_mark_eV": -10.6, "upper_mark_eV": -10.1}, "Se 4p": {"electrons_per_atom": 1.5, "centre_eV": -4.88, "lower_mark_eV": -7.6, "upper_mark_eV": -3.0}, "O 2p": {"electrons_per_atom": 4.9, "centre_eV": -1.86, "lower_mark_eV": -5.6, "upper_mark_eV": -0.3}}, "shares_within_0.3_eV_of_the_valence_band_top_percent": {"O 2p": 99, "the rest": 1}, "shares_within_0.3_eV_of_the_conduction_band_bottom_percent": {"O 2p": 40, "Se 4p": 4, "the rest": 56}, "shares_of_the_highest_filled_state_percent": {"O 2p": 99, "the rest": 1}, "shares_of_the_lowest_empty_state_percent": {"O 2p": 36, "Se 4p": 3, "the rest": 60}}, "structure": {"cell": {"a": 12.833, "b": 7.536, "c": 7.499, "beta": 93.84}, "sites": [["K", "8f", 0.1454, 0.1469, 0.3668], ["Se", "8f", 0.1064, 0.321, 0.8717], ["O", "4e", 0, 0.5655, 0.25], ["O", "8f", 0.0557, 0.1988, 0.0216], ["O", "8f", 0.1632, 0.2001, 0.7279], ["O", "8f", 0.174, 0.4889, 0.9462]], "relaxed_in": "r²SCAN", "starting_structure": "a calculated one from the Materials Project"}, "ground_state": {"method": "r²SCAN", "program": "our DFT code", "energy_above_hull_meV_per_atom": 0, "magnetic_order": "none"}, "notes_on_the_results": {"notes": ["The highest energy at which K 3p holds most of the states is −9.91 eV, and the next band begins 1.25 eV above that.", "The rest of the states lies in shells that aren't named, such as most elements' outer s, or in no orbital, as between the atoms. At the conduction-band bottom it is so large that the named shells are a poor description. Most metals' empty p shells aren't projected on, so their neighbours' counts and shares take in part of that weight.", "The remaining notes are on the crystal's structure and ground state.", "Learned potentials relaxed some other structures of this formula and put them higher, and DFT didn't calculate them, so one may still be lower."]}, "run_times": {"this_property": ["Our DFT code, r²SCAN single point with density of states (22 atoms, 4×4×4 k-mesh, 648-point k-mesh for the density of states): 39 s on 16 vCPUs (AMD EPYC)."]}}